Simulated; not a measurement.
{"formula": "ZrSe2S", "space_group": "P2_1/m", "property": "Bader charges", "method": {"name": "r²SCAN+rVV10, with Bader's analysis of the density", "program": "our DFT code", "known_error": "In our tests on over 100 crystals, our DFT code's and VASP's mean charges of an element differed by 0.01 e in the median, and by about 0.3 e at most, in perchlorates, where our DFT code's match a calculation with all the electrons."}, "notes": ["A Bader charge is not an oxidation state: in a salt it's usually smaller, and in an alloy it also counts how the atoms share the space.", "Our own script averages the atoms' charges, and gives any maximum of the density on a bond between two like atoms of a non-metal or metalloid to those atoms."], "caution": "The crystal's structure or ground state is in some doubt; see the notes after the results.", "values": {"mean_charges_e": {"Zr": 2.05, "Se": -0.45, "S": -1.15}, "mean_basin_volumes_Å3": {"Zr": 12.7, "Se": 27.4, "S": 23.5}}, "structure": {"cell": {"a": 5.288, "b": 3.709, "c": 9.36, "beta": 97.61}, "sites": [["Zr", "2e", 0.2167, 0.25, 0.3536], ["Se", "2e", 0.0512, 0.25, 0.8226], ["Se", "2e", 0.6108, 0.25, 0.8305], ["S", "2e", 0.7375, 0.25, 0.4497]], "relaxed_in": "r²SCAN+rVV10", "starting_structure": "a calculated one from the Open Quantum Materials Database"}, "ground_state": {"method": "r²SCAN+rVV10", "program": "our DFT code", "energy_above_hull_meV_per_atom": 0, "magnetic_order": "none"}, "notes_on_the_results": {"notes": ["The remaining notes are on the crystal's structure and ground state.", "At its size, the gap in r²SCAN+rVV10 is typically 20 to 40% too narrow, by our tests, and can be under half the real one."]}, "run_times": {"this_property": ["Our DFT code, r²SCAN+rVV10 single point with Bader charges (8 atoms, 210 k-points): 24 s on 4 vCPUs (AMD EPYC)."]}}